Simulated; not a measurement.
{"material": "amorphous Mg₂Sc₂O₅ on 4H-SiC", "family": "amorphous insulators on GaN and silicon carbide", "design": {"channel": "4H-SiC", "host": "Mg", "guest": "Sc", "share": 0.5, "nitrogen": 0}, "what": "one periodic stack of amorphous Mg₂Sc₂O₅ and 4H-SiC(0001), with two interfaces", "formula": "Mg24Sc24C120H24O72Si120", "method": "Quenched from the melt with the learned potential PET-MAD, and partly relaxed in r²SCAN with the channel's inner planes held. The barriers use this stack's line-up, HSE06 edges for the channel, and dielectric-dependent PBE0 edges for the vibrating glass. The channel is two mirrored halves, whose backs are capped with hydrogen and face each other across a gap.", "check_against_measurements": {"summary": "Barriers for holes were compared with 18 photoemission values from three groups, mostly of simple oxides on GaN. A change of insulator within one group's values was 0.63 eV off, against 1.03 eV for predicting no change, but among the metal oxides alone it was hardly better than predicting no change. Barriers for electrons failed the same check (1.6 eV off, no better than no change), and oxynitrides, the interface's own dipole and the other properties are unchecked.", "properties": {"barrier for holes": {"bar": "missed, with an error in a change of 0.63 eV, where 0.5 was allowed and predicting no change gives 1.03", "least_change_taken_as_resolved": "0.65 eV"}}, "failed": {"barrier for electrons": "an error in a change of 1.63 eV, against a bar of 0.50 and 1.60 for predicting no change"}}, "known_limit": "Against 12 measured cases on GaN and SiC, ten of this method's conduction edges were within about 0.8 eV, as often high as low. MgO's was about 3 eV too low, and that of an oxide of Al and Ti 1.5 eV too high. So a change in the barrier for electrons between insulators was no better than predicting none.", "caveats": ["By our own rule, a cell is partly crystallised if its cations' strongest Bragg peak is over half a perfect crystal's. Glassy ones have 0.15 to 0.4 of it, and some lie between.", "The hybrid's gaps of these glasses can miss those of real films by about 2 eV either way. Silica's is 9.9 eV against a measured 8.9 (Afanas'ev and Stesmans, 2000), and MgO's barriers on GaN are 2.3 eV for holes and 0.1 for electrons, against a measured 1.2 and 2.8 (Supardan and colleagues, 2019)."], "quench_ps": 13.8, "partly_crystallised": false, "strongest_bragg_peak_of_the_cations": 0.227, "barriers_ev": {"electrons": 0.524, "holes": 2.106}, "r2scan_gap_at_one_k_point_ev": 2.56, "largest_force_left_ev_angstrom": 0.109, "structure_from_learned_potential": {"lattice_angstrom": [[9.228, 5.328, 0.0], [-9.228, 5.328, 0.0], [0.0, 0.0, 46.163]], "sites_fractional": [["Si", 0.0018, 0.5002, 0.594], ["Si", 0.1668, 0.8335, 0.5927], ["Si", 0.9983, 0.9997, 0.5941], ["Si", 0.1674, 0.3359, 0.594], ["Si", 0.333, 0.6677, 0.594], ["Si", 0.3342, 0.1681, 0.593], ["Si", 0.5015, 0.5034, 0.5943], ["Si", 0.6684, 0.8361, 0.5942], ["Si", 0.5, 0.0032, 0.5931], ["Si", 0.6654, 0.3351, 0.5937], ["Si", 0.8331, 0.6691, 0.5939], ["Si", 0.8326, 0.1679, 0.594], ["C", 0.1668, 0.6663, 0.5799], ["C", 0.3333, 0.0009, 0.5796], ["C", 0.1662, 0.1678, 0.5805], ["C", 0.3342, 0.502, 0.5805], ["C", 0.5004, 0.8352, 0.5807], ["C", 0.5005, 0.3361, 0.5801], ["C", 0.6677, 0.6693, 0.5802], ["C", 0.8331, 0.0017, 0.5802], ["C", 0.6665, 0.169, 0.58], ["C", 0.8342, 0.5015, 0.5809], ["C", 0.9997, 0.8339, 0.5801], ["C", 0.0001, 0.3339, 0.5803], ["Si", 0.1666, 0.6662, 0.539], ["Si", 0.3333, 0.0001, 0.5388], ["Si", 0.1663, 0.1669, 0.5394], ["Si", 0.3335, 0.5003, 0.5393], ["Si", 0.5001, 0.8335, 0.5393], ["Si", 0.5001, 0.334, 0.5391], ["Si", 0.6669, 0.6673, 0.5392], ["Si", 0.8332, 0.0003, 0.5393], ["Si", 0.6666, 0.1671, 0.5391], ["Si", 0.8335, 0.5003, 0.5394], ["Si", 0.9996, 0.8333, 0.5391], ["Si", 1.0, 0.3333, 0.5393], ["C", 0.1667, 0.5, 0.5256], ["C", 0.3333, 0.8333, 0.5256], ["C", 0.1667, 1.0, 0.5256], ["C", 0.3333, 0.3333, 0.5256], ["C", 0.5, 0.6667, 0.5256], ["C", 0.5, 0.1667, 0.5256], ["C", 0.6667, 0.5, 0.5256], ["C", 0.8333, 0.8333, 0.5256], ["C", 0.6667, 1.0, 0.5256], ["C", 0.8333, 0.3333, 0.5256], ["C", 0.0, 0.6667, 0.5256], ["C", 0.0, 0.1667, 0.5256], ["Si", 0.1667, 0.5, 0.4846], ["Si", 0.3333, 0.8333, 0.4846], ["Si", 0.1667, 1.0, 0.4846], ["Si", 0.3333, 0.3333, 0.4846], ["Si", 0.5, 0.6667, 0.4846], ["Si", 0.5, 0.1667, 0.4846], ["Si", 0.6667, 0.5, 0.4846], ["Si", 0.8333, 0.8333, 0.4846], ["Si", 0.6667, 1.0, 0.4846], ["Si", 0.8333, 0.3333, 0.4846], ["Si", 0.0, 0.6667, 0.4846], ["Si", 0.0, 0.1667, 0.4846], ["C", 0.1667, 0.6667, 0.4709], ["C", 0.3333, 0.0, 0.4709], ["C", 0.1667, 0.1667, 0.4709], ["C", 0.3333, 0.5, 0.4709], ["C", 0.5, 0.8333, 0.4709], ["C", 0.5, 0.3333, 0.4709], ["C", 0.6667, 0.6667, 0.4709], ["C", 0.8333, 0.0, 0.4709], ["C", 0.6667, 0.1667, 0.4709], ["C", 0.8333, 0.5, 0.4709], ["C", 0.0, 0.8333, 0.4709], ["C", 0.0, 0.3333, 0.4709], ["Si", 0.1667, 0.6667, 0.43], ["Si", 0.3333, 0.0, 0.43], ["Si", 0.1667, 0.1667, 0.43], ["Si", 0.3333, 0.5, 0.43], ["Si", 0.5, 0.8333, 0.43], ["Si", 0.5, 0.3333, 0.43], ["Si", 0.6667, 0.6667, 0.43], ["Si", 0.8333, 0.0, 0.43], ["Si", 0.6667, 0.1667, 0.43], ["Si", 0.8333, 0.5, 0.43], ["Si", 0.0, 0.8333, 0.43], ["Si", 0.0, 0.3333, 0.43], ["C", 1.0, 0.5, 0.4165], ["C", 0.1667, 0.8333, 0.4165], ["C", 0.0, 0.0, 0.4165], ["C", 0.1667, 0.3333, 0.4165], ["C", 0.3333, 0.6667, 0.4165], ["C", 0.3333, 0.1667, 0.4165], ["C", 0.5, 0.5, 0.4165], ["C", 0.6667, 0.8333, 0.4165], ["C", 0.5, 1.0, 0.4165], ["C", 0.6667, 0.3333, 0.4165], ["C", 0.8333, 0.6667, 0.4165], ["C", 0.8333, 0.1667, 0.4165], ["Si", 1.0, 0.5, 0.3755], ["Si", 0.1667, 0.8333, 0.3755], ["Si", 0.0, 0.0, 0.3755], ["Si", 0.1667, 0.3333, 0.3755], ["Si", 0.3333, 0.6667, 0.3755], ["Si", 0.3333, 0.1667, 0.3755], ["Si", 0.5, 0.5, 0.3755], ["Si", 0.6667, 0.8333, 0.3755], ["Si", 0.5, 1.0, 0.3755], ["Si", 0.6667, 0.3333, 0.3755], ["Si", 0.8333, 0.6667, 0.3755], ["Si", 0.8333, 0.1667, 0.3755], ["C", 0.1667, 0.6667, 0.3618], ["C", 0.3333, 0.0, 0.3618], ["C", 0.1667, 0.1667, 0.3618], ["C", 0.3333, 0.5, 0.3618], ["C", 0.5, 0.8333, 0.3618], ["C", 0.5, 0.3333, 0.3618], ["C", 0.6667, 0.6667, 0.3618], ["C", 0.8333, 0.0, 0.3618], ["C", 0.6667, 0.1667, 0.3618], ["C", 0.8333, 0.5, 0.3618], ["C", 0.0, 0.8333, 0.3618], ["C", 0.0, 0.3333, 0.3618], ["H", 0.1667, 0.6667, 0.3386], ["H", 0.3333, 0.0, 0.3386], ["H", 0.1667, 0.1667, 0.3386], ["H", 0.3333, 0.5, 0.3386], ["H", 0.5, 0.8333, 0.3386], ["H", 0.5, 0.3333, 0.3386], ["H", 0.6667, 0.6667, 0.3386], ["H", 0.8333, 0.0, 0.3386], ["H", 0.6667, 0.1667, 0.3386], ["H", 0.8333, 0.5, 0.3386], ["H", 0.0, 0.8333, 0.3386], ["H", 0.0, 0.3333, 0.3386], ["Si", 0.0002, 0.4982, 0.9992], ["Si", 0.1674, 0.8342, 0.9995], ["Si", 0.9989, 0.9992, 0.9998], ["Si", 0.1663, 0.3311, 0.9999], ["Si", 0.3341, 0.6609, 0.9982], ["Si", 0.3314, 0.1638, 0.0001], ["Si", 0.5034, 0.5008, 0.001], ["Si", 0.6673, 0.8336, 0.0003], ["Si", 0.498, 0.9994, 0.9997], ["Si", 0.6662, 0.3323, 0.9997], ["Si", 0.834, 0.6661, 0.0001], ["Si", 0.8343, 0.1674, 0.9991], ["C", 0.1682, 0.6657, 0.012], ["C", 0.3329, 0.9988, 0.0139], ["C", 0.1652, 0.1648, 0.0134], ["C", 0.3334, 0.4972, 0.0134], ["C", 0.4983, 0.8312, 0.0126], ["C", 0.4998, 0.3315, 0.0134], ["C", 0.6689, 0.6681, 0.014], ["C", 0.8336, 0.0007, 0.0132], ["C", 0.6667, 0.1659, 0.0129], ["C", 0.8335, 0.4989, 0.0131], ["C", 1.0, 0.8332, 0.0133], ["C", 0.0007, 0.333, 0.0133], ["Si", 0.1672, 0.6665, 0.0539], ["Si", 0.3332, 0.9997, 0.0546], ["Si", 0.1663, 0.1663, 0.0545], ["Si", 0.3331, 0.4997, 0.0545], ["Si", 0.4993, 0.8327, 0.0541], ["Si", 0.5, 0.3328, 0.0545], ["Si", 0.6673, 0.6671, 0.0548], ["Si", 0.8335, 0.0003, 0.0544], ["Si", 0.6667, 0.1666, 0.0542], ["Si", 0.8334, 0.4997, 0.0544], ["Si", 1.0, 0.8335, 0.0544], ["Si", 0.0001, 0.3334, 0.0543], ["C", 0.1667, 0.5, 0.0681], ["C", 0.3333, 0.8333, 0.0681], ["C", 0.1667, 1.0, 0.0681], ["C", 0.3333, 0.3333, 0.0681], ["C", 0.5, 0.6667, 0.0681], ["C", 0.5, 0.1667, 0.0681], ["C", 0.6667, 0.5, 0.0681], ["C", 0.8333, 0.8333, 0.0681], ["C", 0.6667, 1.0, 0.0681], ["C", 0.8333, 0.3333, 0.0681], ["C", 0.0, 0.6667, 0.0681], ["C", 0.0, 0.1667, 0.0681], ["Si", 0.1667, 0.5, 0.1091], ["Si", 0.3333, 0.8333, 0.1091], ["Si", 0.1667, 1.0, 0.1091], ["Si", 0.3333, 0.3333, 0.1091], ["Si", 0.5, 0.6667, 0.1091], ["Si", 0.5, 0.1667, 0.1091], ["Si", 0.6667, 0.5, 0.1091], ["Si", 0.8333, 0.8333, 0.1091], ["Si", 0.6667, 1.0, 0.1091], ["Si", 0.8333, 0.3333, 0.1091], ["Si", 0.0, 0.6667, 0.1091], ["Si", 0.0, 0.1667, 0.1091], ["C", 0.1667, 0.6667, 0.1227], ["C", 0.3333, 0.0, 0.1227], ["C", 0.1667, 0.1667, 0.1227], ["C", 0.3333, 0.5, 0.1227], ["C", 0.5, 0.8333, 0.1227], ["C", 0.5, 0.3333, 0.1227], ["C", 0.6667, 0.6667, 0.1227], ["C", 0.8333, 0.0, 0.1227], ["C", 0.6667, 0.1667, 0.1227], ["C", 0.8333, 0.5, 0.1227], ["C", 0.0, 0.8333, 0.1227], ["C", 0.0, 0.3333, 0.1227], ["Si", 0.1667, 0.6667, 0.1636], ["Si", 0.3333, 0.0, 0.1636], ["Si", 0.1667, 0.1667, 0.1636], ["Si", 0.3333, 0.5, 0.1636], ["Si", 0.5, 0.8333, 0.1636], ["Si", 0.5, 0.3333, 0.1636], ["Si", 0.6667, 0.6667, 0.1636], ["Si", 0.8333, 0.0, 0.1636], ["Si", 0.6667, 0.1667, 0.1636], ["Si", 0.8333, 0.5, 0.1636], ["Si", 0.0, 0.8333, 0.1636], ["Si", 0.0, 0.3333, 0.1636], ["C", 1.0, 0.5, 0.1771], ["C", 0.1667, 0.8333, 0.1771], ["C", 0.0, 0.0, 0.1771], ["C", 0.1667, 0.3333, 0.1771], ["C", 0.3333, 0.6667, 0.1771], ["C", 0.3333, 0.1667, 0.1771], ["C", 0.5, 0.5, 0.1771], ["C", 0.6667, 0.8333, 0.1771], ["C", 0.5, 1.0, 0.1771], ["C", 0.6667, 0.3333, 0.1771], ["C", 0.8333, 0.6667, 0.1771], ["C", 0.8333, 0.1667, 0.1771], ["Si", 1.0, 0.5, 0.2182], ["Si", 0.1667, 0.8333, 0.2182], ["Si", 0.0, 0.0, 0.2182], ["Si", 0.1667, 0.3333, 0.2182], ["Si", 0.3333, 0.6667, 0.2182], ["Si", 0.3333, 0.1667, 0.2182], ["Si", 0.5, 0.5, 0.2182], ["Si", 0.6667, 0.8333, 0.2182], ["Si", 0.5, 1.0, 0.2182], ["Si", 0.6667, 0.3333, 0.2182], ["Si", 0.8333, 0.6667, 0.2182], ["Si", 0.8333, 0.1667, 0.2182], ["C", 0.1667, 0.6667, 0.2318], ["C", 0.3333, 0.0, 0.2318], ["C", 0.1667, 0.1667, 0.2318], ["C", 0.3333, 0.5, 0.2318], ["C", 0.5, 0.8333, 0.2318], ["C", 0.5, 0.3333, 0.2318], ["C", 0.6667, 0.6667, 0.2318], ["C", 0.8333, 0.0, 0.2318], ["C", 0.6667, 0.1667, 0.2318], ["C", 0.8333, 0.5, 0.2318], ["C", 0.0, 0.8333, 0.2318], ["C", 0.0, 0.3333, 0.2318], ["H", 0.1667, 0.6667, 0.255], ["H", 0.3333, 0.0, 0.255], ["H", 0.1667, 0.1667, 0.255], ["H", 0.3333, 0.5, 0.255], ["H", 0.5, 0.8333, 0.255], ["H", 0.5, 0.3333, 0.255], ["H", 0.6667, 0.6667, 0.255], ["H", 0.8333, 0.0, 0.255], ["H", 0.6667, 0.1667, 0.255], ["H", 0.8333, 0.5, 0.255], ["H", 0.0, 0.8333, 0.255], ["H", 0.0, 0.3333, 0.255], ["O", 0.1388, 0.9423, 0.8518], ["Mg", 0.9578, 0.7401, 0.7627], ["O", 0.1625, 0.1807, 0.6866], ["Mg", 0.8255, 0.1677, 0.7568], ["O", 0.4964, 0.3388, 0.684], ["O", 0.0011, 0.6422, 0.7323], ["Sc", 0.4946, 0.8496, 0.8292], ["O", 0.3517, 0.3532, 0.7349], ["O", 0.1762, 0.6833, 0.6799], ["O", 0.4746, 0.347, 0.9197], ["O", 0.332, 0.6682, 0.63], ["O", 0.3304, 0.3, 0.8513], ["O", 0.9469, 0.9547, 0.8058], ["O", 0.9278, 0.2522, 0.907], ["Mg", 0.1774, 0.128, 0.8301], ["O", 0.5205, 0.826, 0.904], ["O", 0.5174, 0.4868, 0.7936], ["Sc", 0.6776, 0.0065, 0.6579], ["O", 0.6705, 0.8394, 0.6299], ["Mg", 0.4746, 0.8548, 0.765], ["O", 0.6696, 0.8377, 0.9645], ["O", 0.8014, 0.7817, 0.7537], ["O", 0.388, 0.9168, 0.7978], ["O", 0.8473, 0.5105, 0.9161], ["O", 0.3095, 0.7966, 0.8542], ["Sc", 0.1474, 0.8272, 0.7123], ["Mg", 0.4135, 0.3083, 0.7716], ["O", 0.6505, 0.176, 0.9137], ["O", 0.6439, 0.9972, 0.7416], ["Sc", 0.476, 0.5172, 0.7098], ["O", 0.8217, 0.169, 0.6293], ["O", 0.8463, 0.1784, 0.9636], ["Mg", 0.8314, 0.3296, 0.6537], ["Sc", 0.7409, 0.8803, 0.7246], ["O", 0.9288, 0.0857, 0.7358], ["O", 0.5136, 0.5075, 0.9658], ["Sc", 0.5795, 0.1221, 0.7213], ["O", 0.8213, 0.9523, 0.9055], ["O", 0.0149, 0.1378, 0.854], ["Mg", 0.0011, 0.1693, 0.94], ["O", 0.9341, 0.1841, 0.7906], ["O", 0.4968, 0.8434, 0.6765], ["O", 0.3451, 0.0187, 0.6844], ["O", 0.4794, 0.6618, 0.8531], ["Sc", 0.4886, 0.1792, 0.6577], ["O", 0.1687, 0.824, 0.6281], ["Sc", 0.0393, 0.6695, 0.9368], ["Mg", 0.6104, 0.6736, 0.7743], ["Mg", 0.3034, 0.9948, 0.7675], ["O", 0.2397, 0.1407, 0.7893], ["O", 0.0049, 0.4969, 0.6299], ["Mg", 0.9516, 0.8079, 0.8279], ["O", 0.994, 0.4951, 0.9635], ["O", 0.3323, 0.8479, 0.7351], ["O", 0.0044, 0.8302, 0.9131], ["O", 0.6806, 0.984, 0.8525], ["O", 0.6846, 0.6576, 0.9122], ["O", 0.2712, 0.4671, 0.9002], ["Mg", 0.6592, 0.4958, 0.9394], ["Sc", 0.8328, 0.3306, 0.9349], ["Sc", 0.9112, 0.4566, 0.7124], ["O", 0.1819, 0.7017, 0.9066], ["Sc", 0.342, 0.4586, 0.9404], ["Mg", 0.9967, 0.974, 0.8821], ["O", 0.336, 0.1675, 0.6284], ["Sc", 0.6555, 0.7691, 0.8801], ["Sc", 0.3078, 0.179, 0.7117], ["O", 0.9967, 0.998, 0.6292], ["O", 0.3449, 0.5495, 0.6847], ["Sc", 0.3339, 0.2299, 0.8911], ["O", 0.5174, 0.6959, 0.7351], ["O", 0.0406, 0.7467, 0.8001], ["Mg", 0.167, 0.1627, 0.6463], ["Mg", 0.3746, 0.7246, 0.7096], ["O", 0.9951, 0.9997, 0.9633], ["Sc", 0.0372, 0.06, 0.7694], ["Mg", 0.1631, 0.0031, 0.9392], ["Mg", 0.4997, 0.8357, 0.9459], ["O", 0.8253, 0.7644, 0.8604], ["O", 0.5132, 0.5172, 0.6295], ["Mg", 0.9839, 0.1672, 0.6975], ["O", 0.6517, 0.6593, 0.6813], ["O", 0.8326, 0.666, 0.9642], ["Mg", 0.5048, 0.6765, 0.6539], ["O", 0.3269, 0.0486, 0.9081], ["O", 0.6575, 0.1681, 0.678], ["Sc", 0.6587, 0.5059, 0.6586], ["O", 0.5782, 0.8119, 0.7957], ["O", 0.8329, 0.6715, 0.63], ["O", 0.7726, 0.2908, 0.7351], ["O", 0.1686, 0.338, 0.6297], ["Sc", 0.3335, 0.8508, 0.6559], ["O", 0.4935, 0.9987, 0.964], ["O", 0.4972, 0.0087, 0.6292], ["Sc", 0.0012, 0.6757, 0.6556], ["Mg", 0.2218, 0.8759, 0.8839], ["Sc", 0.3305, 0.6726, 0.886], ["Mg", 0.8581, 0.8519, 0.6588], ["Sc", 0.8196, 0.8247, 0.9393], ["O", 0.6613, 0.3359, 0.6297], ["Mg", 0.4484, 0.4846, 0.8319], ["O", 0.1349, 0.1518, 0.9094], ["O", 0.0039, 0.8196, 0.681], ["Sc", 0.169, 0.4846, 0.6599], ["Sc", 0.8609, 0.0596, 0.8236], ["Sc", 0.4864, 0.1594, 0.9379], ["O", 0.8145, 0.9806, 0.6833], ["Mg", 0.8466, 0.6545, 0.8914], ["O", 0.16, 0.8386, 0.9641], ["O", 0.1676, 0.3268, 0.9639], ["O", 0.4488, 0.1657, 0.7449], ["O", 0.6641, 0.3314, 0.9635], ["Mg", 0.2154, 0.8393, 0.8222], ["O", 0.9932, 0.3548, 0.6847], ["O", 0.8325, 0.4952, 0.676], ["O", 0.3467, 0.649, 0.9623], ["Mg", 0.0982, 0.29, 0.8841], ["O", 0.3245, 0.1509, 0.9649], ["O", 0.133, 0.9614, 0.7421], ["Sc", 0.7321, 0.0728, 0.8935]]}, "structure_after_r2scan": {"lattice_angstrom": [[9.228, 5.328, 0.0], [-9.228, 5.328, 0.0], [0.0, 0.0, 46.163]], "sites_fractional": [["Si", 0.002, 0.5003, 0.5939], ["Si", 0.167, 0.8337, 0.593], ["Si", 0.9984, 0.9996, 0.5942], ["Si", 0.1673, 0.3359, 0.5942], ["Si", 0.3329, 0.6679, 0.5942], ["Si", 0.3344, 0.1681, 0.593], ["Si", 0.5016, 0.5036, 0.5943], ["Si", 0.6685, 0.8358, 0.5941], ["Si", 0.5002, 0.0029, 0.593], ["Si", 0.6662, 0.3356, 0.5934], ["Si", 0.8336, 0.6694, 0.5938], ["Si", 0.8329, 0.1676, 0.5939], ["C", 0.167, 0.6667, 0.58], ["C", 0.3334, 0.0009, 0.5798], ["C", 0.1665, 0.1679, 0.5807], ["C", 0.3342, 0.5021, 0.5807], ["C", 0.5004, 0.8349, 0.5808], ["C", 0.5005, 0.3362, 0.5802], ["C", 0.6679, 0.6692, 0.5802], ["C", 0.8334, 0.0015, 0.5803], ["C", 0.6668, 0.169, 0.58], ["C", 0.8348, 0.502, 0.5809], ["C", 0.0002, 0.8342, 0.5803], ["C", 0.0002, 0.3339, 0.5804], ["Si", 0.1666, 0.6662, 0.5391], ["Si", 0.3333, 1.0, 0.5389], ["Si", 0.1664, 0.1669, 0.5394], ["Si", 0.3335, 0.5003, 0.5395], ["Si", 0.5, 0.8334, 0.5394], ["Si", 0.5001, 0.334, 0.5392], ["Si", 0.667, 0.6672, 0.5393], ["Si", 0.8333, 0.0001, 0.5393], ["Si", 0.6666, 0.167, 0.5391], ["Si", 0.8337, 0.5004, 0.5394], ["Si", 0.9997, 0.8333, 0.5392], ["Si", 0.0, 0.3333, 0.5393], ["C", 0.1667, 0.5, 0.5256], ["C", 0.3333, 0.8333, 0.5256], ["C", 0.1667, 1.0, 0.5256], ["C", 0.3333, 0.3333, 0.5256], ["C", 0.5, 0.6667, 0.5256], ["C", 0.5, 0.1667, 0.5256], ["C", 0.6667, 0.5, 0.5256], ["C", 0.8333, 0.8333, 0.5256], ["C", 0.6667, 1.0, 0.5256], ["C", 0.8333, 0.3333, 0.5256], ["C", 0.0, 0.6667, 0.5256], ["C", 0.0, 0.1667, 0.5256], ["Si", 0.1667, 0.5, 0.4846], ["Si", 0.3333, 0.8333, 0.4846], ["Si", 0.1667, 1.0, 0.4846], ["Si", 0.3333, 0.3333, 0.4846], ["Si", 0.5, 0.6667, 0.4846], ["Si", 0.5, 0.1667, 0.4846], ["Si", 0.6667, 0.5, 0.4846], ["Si", 0.8333, 0.8333, 0.4846], ["Si", 0.6667, 1.0, 0.4846], ["Si", 0.8333, 0.3333, 0.4846], ["Si", 0.0, 0.6667, 0.4846], ["Si", 0.0, 0.1667, 0.4846], ["C", 0.1667, 0.6667, 0.4709], ["C", 0.3333, 0.0, 0.4709], ["C", 0.1667, 0.1667, 0.4709], ["C", 0.3333, 0.5, 0.4709], ["C", 0.5, 0.8333, 0.4709], ["C", 0.5, 0.3333, 0.4709], ["C", 0.6667, 0.6667, 0.4709], ["C", 0.8333, 0.0, 0.4709], ["C", 0.6667, 0.1667, 0.4709], ["C", 0.8333, 0.5, 0.4709], ["C", 0.0, 0.8333, 0.4709], ["C", 0.0, 0.3333, 0.4709], ["Si", 0.1667, 0.6667, 0.43], ["Si", 0.3333, 0.0, 0.43], ["Si", 0.1667, 0.1667, 0.43], ["Si", 0.3333, 0.5, 0.43], ["Si", 0.5, 0.8333, 0.43], ["Si", 0.5, 0.3333, 0.43], ["Si", 0.6667, 0.6667, 0.43], ["Si", 0.8333, 0.0, 0.43], ["Si", 0.6667, 0.1667, 0.43], ["Si", 0.8333, 0.5, 0.43], ["Si", 0.0, 0.8333, 0.43], ["Si", 0.0, 0.3333, 0.43], ["C", 1.0, 0.5, 0.4165], ["C", 0.1667, 0.8333, 0.4165], ["C", 0.0, 0.0, 0.4165], ["C", 0.1667, 0.3333, 0.4165], ["C", 0.3333, 0.6667, 0.4165], ["C", 0.3333, 0.1667, 0.4165], ["C", 0.5, 0.5, 0.4165], ["C", 0.6667, 0.8333, 0.4165], ["C", 0.5, 1.0, 0.4165], ["C", 0.6667, 0.3333, 0.4165], ["C", 0.8333, 0.6667, 0.4165], ["C", 0.8333, 0.1667, 0.4165], ["Si", 1.0, 0.5, 0.3755], ["Si", 0.1667, 0.8333, 0.3755], ["Si", 0.0, 0.0, 0.3755], ["Si", 0.1667, 0.3333, 0.3755], ["Si", 0.3333, 0.6667, 0.3755], ["Si", 0.3333, 0.1667, 0.3755], ["Si", 0.5, 0.5, 0.3755], ["Si", 0.6667, 0.8333, 0.3755], ["Si", 0.5, 1.0, 0.3755], ["Si", 0.6667, 0.3333, 0.3755], ["Si", 0.8333, 0.6667, 0.3755], ["Si", 0.8333, 0.1667, 0.3755], ["C", 0.1667, 0.6667, 0.3618], ["C", 0.3333, 0.0, 0.3618], ["C", 0.1667, 0.1667, 0.3618], ["C", 0.3333, 0.5, 0.3618], ["C", 0.5, 0.8333, 0.3618], ["C", 0.5, 0.3333, 0.3618], ["C", 0.6667, 0.6667, 0.3618], ["C", 0.8333, 0.0, 0.3618], ["C", 0.6667, 0.1667, 0.3618], ["C", 0.8333, 0.5, 0.3618], ["C", 0.0, 0.8333, 0.3618], ["C", 0.0, 0.3333, 0.3618], ["H", 0.1667, 0.6667, 0.3386], ["H", 0.3333, 0.0, 0.3386], ["H", 0.1667, 0.1667, 0.3386], ["H", 0.3333, 0.5, 0.3386], ["H", 0.5, 0.8333, 0.3386], ["H", 0.5, 0.3333, 0.3386], ["H", 0.6667, 0.6667, 0.3386], ["H", 0.8333, 0.0, 0.3386], ["H", 0.6667, 0.1667, 0.3386], ["H", 0.8333, 0.5, 0.3386], ["H", 0.0, 0.8333, 0.3386], ["H", 0.0, 0.3333, 0.3386], ["Si", 0.9988, 0.4968, 0.9995], ["Si", 0.1655, 0.8328, 0.9995], ["Si", 0.9979, 0.9981, 0.9997], ["Si", 0.1672, 0.3325, 0.9999], ["Si", 0.3324, 0.6638, 0.0001], ["Si", 0.3316, 0.1625, 0.9989], ["Si", 0.5005, 0.4982, 0.0001], ["Si", 0.6658, 0.8323, 0.0008], ["Si", 0.4978, 0.9989, 0.0], ["Si", 0.6651, 0.3297, 0.9994], ["Si", 0.8323, 0.6642, 0.0002], ["Si", 0.8349, 0.1666, 0.9993], ["C", 0.1657, 0.6651, 0.0127], ["C", 0.3319, 0.9979, 0.0137], ["C", 0.1657, 0.1647, 0.0128], ["C", 0.3334, 0.4982, 0.0136], ["C", 0.4986, 0.832, 0.0134], ["C", 0.4989, 0.3304, 0.0129], ["C", 0.6664, 0.6654, 0.0137], ["C", 0.833, 0.9994, 0.0134], ["C", 0.6669, 0.165, 0.013], ["C", 0.832, 0.4972, 0.0131], ["C", 0.9987, 0.8322, 0.0134], ["C", 0.001, 0.3326, 0.0135], ["Si", 0.1665, 0.6664, 0.0541], ["Si", 0.3329, 0.9995, 0.0543], ["Si", 0.1664, 0.1661, 0.0541], ["Si", 0.3332, 0.4995, 0.0545], ["Si", 0.4995, 0.8331, 0.0544], ["Si", 0.4997, 0.3325, 0.0541], ["Si", 0.6666, 0.6663, 0.0545], ["Si", 0.8335, 0.0001, 0.0544], ["Si", 0.6668, 0.1665, 0.0542], ["Si", 0.8329, 0.4993, 0.0542], ["Si", 0.9997, 0.8333, 0.0543], ["Si", 0.0002, 0.3333, 0.0543], ["C", 0.1667, 0.5, 0.0681], ["C", 0.3333, 0.8333, 0.0681], ["C", 0.1667, 1.0, 0.0681], ["C", 0.3333, 0.3333, 0.0681], ["C", 0.5, 0.6667, 0.0681], ["C", 0.5, 0.1667, 0.0681], ["C", 0.6667, 0.5, 0.0681], ["C", 0.8333, 0.8333, 0.0681], ["C", 0.6667, 1.0, 0.0681], ["C", 0.8333, 0.3333, 0.0681], ["C", 0.0, 0.6667, 0.0681], ["C", 0.0, 0.1667, 0.0681], ["Si", 0.1667, 0.5, 0.1091], ["Si", 0.3333, 0.8333, 0.1091], ["Si", 0.1667, 1.0, 0.1091], ["Si", 0.3333, 0.3333, 0.1091], ["Si", 0.5, 0.6667, 0.1091], ["Si", 0.5, 0.1667, 0.1091], ["Si", 0.6667, 0.5, 0.1091], ["Si", 0.8333, 0.8333, 0.1091], ["Si", 0.6667, 1.0, 0.1091], ["Si", 0.8333, 0.3333, 0.1091], ["Si", 0.0, 0.6667, 0.1091], ["Si", 0.0, 0.1667, 0.1091], ["C", 0.1667, 0.6667, 0.1227], ["C", 0.3333, 0.0, 0.1227], ["C", 0.1667, 0.1667, 0.1227], ["C", 0.3333, 0.5, 0.1227], ["C", 0.5, 0.8333, 0.1227], ["C", 0.5, 0.3333, 0.1227], ["C", 0.6667, 0.6667, 0.1227], ["C", 0.8333, 0.0, 0.1227], ["C", 0.6667, 0.1667, 0.1227], ["C", 0.8333, 0.5, 0.1227], ["C", 0.0, 0.8333, 0.1227], ["C", 0.0, 0.3333, 0.1227], ["Si", 0.1667, 0.6667, 0.1636], ["Si", 0.3333, 0.0, 0.1636], ["Si", 0.1667, 0.1667, 0.1636], ["Si", 0.3333, 0.5, 0.1636], ["Si", 0.5, 0.8333, 0.1636], ["Si", 0.5, 0.3333, 0.1636], ["Si", 0.6667, 0.6667, 0.1636], ["Si", 0.8333, 0.0, 0.1636], ["Si", 0.6667, 0.1667, 0.1636], ["Si", 0.8333, 0.5, 0.1636], ["Si", 0.0, 0.8333, 0.1636], ["Si", 0.0, 0.3333, 0.1636], ["C", 1.0, 0.5, 0.1771], ["C", 0.1667, 0.8333, 0.1771], ["C", 0.0, 0.0, 0.1771], ["C", 0.1667, 0.3333, 0.1771], ["C", 0.3333, 0.6667, 0.1771], ["C", 0.3333, 0.1667, 0.1771], ["C", 0.5, 0.5, 0.1771], ["C", 0.6667, 0.8333, 0.1771], ["C", 0.5, 1.0, 0.1771], ["C", 0.6667, 0.3333, 0.1771], ["C", 0.8333, 0.6667, 0.1771], ["C", 0.8333, 0.1667, 0.1771], ["Si", 1.0, 0.5, 0.2182], ["Si", 0.1667, 0.8333, 0.2182], ["Si", 0.0, 0.0, 0.2182], ["Si", 0.1667, 0.3333, 0.2182], ["Si", 0.3333, 0.6667, 0.2182], ["Si", 0.3333, 0.1667, 0.2182], ["Si", 0.5, 0.5, 0.2182], ["Si", 0.6667, 0.8333, 0.2182], ["Si", 0.5, 1.0, 0.2182], ["Si", 0.6667, 0.3333, 0.2182], ["Si", 0.8333, 0.6667, 0.2182], ["Si", 0.8333, 0.1667, 0.2182], ["C", 0.1667, 0.6667, 0.2318], ["C", 0.3333, 0.0, 0.2318], ["C", 0.1667, 0.1667, 0.2318], ["C", 0.3333, 0.5, 0.2318], ["C", 0.5, 0.8333, 0.2318], ["C", 0.5, 0.3333, 0.2318], ["C", 0.6667, 0.6667, 0.2318], ["C", 0.8333, 0.0, 0.2318], ["C", 0.6667, 0.1667, 0.2318], ["C", 0.8333, 0.5, 0.2318], ["C", 0.0, 0.8333, 0.2318], ["C", 0.0, 0.3333, 0.2318], ["H", 0.1667, 0.6667, 0.255], ["H", 0.3333, 0.0, 0.255], ["H", 0.1667, 0.1667, 0.255], ["H", 0.3333, 0.5, 0.255], ["H", 0.5, 0.8333, 0.255], ["H", 0.5, 0.3333, 0.255], ["H", 0.6667, 0.6667, 0.255], ["H", 0.8333, 0.0, 0.255], ["H", 0.6667, 0.1667, 0.255], ["H", 0.8333, 0.5, 0.255], ["H", 0.0, 0.8333, 0.255], ["H", 0.0, 0.3333, 0.255], ["O", 0.1197, 0.9281, 0.8522], ["Mg", 0.9481, 0.7206, 0.7643], ["O", 0.1626, 0.1753, 0.6869], ["Mg", 0.8146, 0.1573, 0.7566], ["O", 0.5006, 0.3425, 0.6831], ["O", 0.995, 0.6253, 0.7331], ["Sc", 0.4738, 0.8291, 0.8306], ["O", 0.3604, 0.3602, 0.7342], ["O", 0.1779, 0.6849, 0.6803], ["O", 0.4949, 0.3267, 0.9149], ["O", 0.3318, 0.6691, 0.6303], ["O", 0.2791, 0.2807, 0.8528], ["O", 0.9478, 0.946, 0.8079], ["O", 0.9476, 0.2639, 0.9078], ["Mg", 0.1419, 0.1047, 0.8296], ["O", 0.4719, 0.749, 0.9086], ["O", 0.4969, 0.4808, 0.7951], ["Sc", 0.6808, 0.0063, 0.6575], ["O", 0.6702, 0.8388, 0.63], ["Mg", 0.4758, 0.8511, 0.7651], ["O", 0.6655, 0.8338, 0.9651], ["O", 0.795, 0.7743, 0.7549], ["O", 0.3697, 0.895, 0.7969], ["O", 0.8378, 0.5009, 0.9165], ["O", 0.2919, 0.7842, 0.854], ["Sc", 0.1354, 0.813, 0.7141], ["Mg", 0.3998, 0.3038, 0.7717], ["O", 0.66, 0.1552, 0.9131], ["O", 0.6383, 0.9886, 0.7401], ["Sc", 0.4816, 0.5269, 0.7101], ["O", 0.823, 0.1684, 0.6292], ["O", 0.8504, 0.1776, 0.9641], ["Mg", 0.8333, 0.3295, 0.6531], ["Sc", 0.7395, 0.8761, 0.7246], ["O", 0.9269, 0.0801, 0.7364], ["O", 0.5017, 0.4981, 0.9646], ["Sc", 0.5647, 0.1052, 0.7195], ["O", 0.7955, 0.9383, 0.906], ["O", 0.9561, 0.1092, 0.8569], ["Mg", 0.0127, 0.1772, 0.9409], ["O", 0.8958, 0.1546, 0.7925], ["O", 0.498, 0.8454, 0.6769], ["O", 0.3585, 0.0274, 0.6846], ["O", 0.4534, 0.6451, 0.8519], ["Sc", 0.4955, 0.1816, 0.6561], ["O", 0.1693, 0.825, 0.6285], ["Sc", 0.0257, 0.6621, 0.9373], ["Mg", 0.6054, 0.672, 0.7766], ["Mg", 0.2989, 0.9847, 0.7667], ["O", 0.2264, 0.1367, 0.7889], ["O", 0.0058, 0.4976, 0.6301], ["Mg", 0.9332, 0.7879, 0.8297], ["O", 0.9916, 0.4928, 0.9639], ["O", 0.3331, 0.8499, 0.7347], ["O", 0.9904, 0.8211, 0.9132], ["O", 0.6491, 0.9541, 0.8547], ["O", 0.675, 0.6491, 0.9135], ["O", 0.2618, 0.4477, 0.901], ["Mg", 0.6507, 0.4838, 0.9392], ["Sc", 0.8329, 0.323, 0.9351], ["Sc", 0.8997, 0.4417, 0.7121], ["O", 0.1591, 0.6838, 0.9056], ["Sc", 0.3396, 0.4957, 0.9414], ["Mg", 0.9752, 0.9567, 0.8828], ["O", 0.3368, 0.1673, 0.6285], ["Sc", 0.631, 0.7561, 0.8823], ["Sc", 0.3267, 0.195, 0.7089], ["O", 0.9976, 0.9982, 0.6294], ["O", 0.3455, 0.5506, 0.6848], ["Sc", 0.3261, 0.2175, 0.892], ["O", 0.5119, 0.6957, 0.7368], ["O", 0.0121, 0.7122, 0.8029], ["Mg", 0.1676, 0.1627, 0.6462], ["Mg", 0.3716, 0.7246, 0.7093], ["O", 0.993, 0.9972, 0.9632], ["Sc", 0.0236, 0.0352, 0.7696], ["Mg", 0.1601, 0.9969, 0.9394], ["Mg", 0.5021, 0.8389, 0.946], ["O", 0.8033, 0.7512, 0.861], ["O", 0.5134, 0.5175, 0.6297], ["Mg", 0.9855, 0.1646, 0.698], ["O", 0.6541, 0.663, 0.6819], ["O", 0.829, 0.6621, 0.9643], ["Mg", 0.5042, 0.6773, 0.6537], ["O", 0.3194, 0.035, 0.9077], ["O", 0.6614, 0.1687, 0.6776], ["Sc", 0.6615, 0.5099, 0.6582], ["O", 0.5996, 0.8325, 0.7973], ["O", 0.8345, 0.6721, 0.6302], ["O", 0.7589, 0.2783, 0.7346], ["O", 0.1686, 0.3378, 0.63], ["Sc", 0.3349, 0.854, 0.6562], ["O", 0.4942, 0.9969, 0.9644], ["O", 0.4985, 0.0085, 0.6293], ["Sc", 0.0026, 0.6753, 0.6556], ["Mg", 0.2053, 0.8623, 0.884], ["Sc", 0.298, 0.6418, 0.8851], ["Mg", 0.8611, 0.8531, 0.6587], ["Sc", 0.8124, 0.8187, 0.9398], ["O", 0.6645, 0.3385, 0.6295], ["Mg", 0.4148, 0.4634, 0.8329], ["O", 0.1239, 0.133, 0.9089], ["O", 0.0029, 0.816, 0.6819], ["Sc", 0.1696, 0.485, 0.6596], ["Sc", 0.8132, 0.0105, 0.8214], ["Sc", 0.4909, 0.15, 0.9358], ["O", 0.8155, 0.9794, 0.6836], ["Mg", 0.8297, 0.6419, 0.8919], ["O", 0.1548, 0.8329, 0.9641], ["O", 0.1738, 0.3366, 0.9639], ["O", 0.4365, 0.1564, 0.7439], ["O", 0.662, 0.3236, 0.9633], ["Mg", 0.1961, 0.8201, 0.8218], ["O", 0.9945, 0.3528, 0.685], ["O", 0.8322, 0.4943, 0.6758], ["O", 0.3419, 0.66, 0.9643], ["Mg", 0.102, 0.2743, 0.8819], ["O", 0.3277, 0.1475, 0.9637], ["O", 0.1079, 0.9212, 0.7474], ["Sc", 0.7739, 0.096, 0.8882]]}, "definitions": "The barrier for holes is the channel's valence edge less the insulator's, and that for electrons is the insulator's conduction edge less the channel's. By our own rule, the glass's valence edge passes over one filled level for every 20 anions, which in oxides usually puts it 0.2 to 0.7 eV under the highest, and with nitrogen can put it further. Its conduction edge passes over up to as many empty levels that are spread over fewer than ten atoms.", "run_times": ["r²SCAN and HSE06 on the channel's crystal (8 atoms): 8 s on 16 vCPUs (Intel Xeon).", "melt, quench and vibrations of the glass with PET-MAD, 6 runs (117 atoms): 1,901 to 2,045 s each on 4 vCPUs (AMD EPYC).", "r²SCAN relaxation of the glass in the DFT code, 6 runs (117 atoms): 92 to 457 s each on 16 vCPUs (AMD EPYC, Intel Xeon).", "levels of the glass in the DFT code, once with HSE06 and twice with dielectric-dependent PBE0, 6 runs (117 atoms): 309 to 605 s each on 16 vCPUs (AMD EPYC, Intel Xeon).", "melt and quench of the insulator on the channel with PET-MAD, 10 runs (288 atoms): 1,220 to 2,086 s each on 16 vCPUs (AMD EPYC, Intel Xeon).", "r²SCAN relaxation of the stack in the DFT code, 10 runs (384 atoms): 201 to 552 s each on 16 vCPUs (Intel Xeon)."]}